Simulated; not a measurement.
{"formula": "SbO2", "space_group": "Pnna", "property": "effective masses", "method": {"name": "r²SCAN without spin–orbit coupling or phonons, as the bare bands' conductivity masses, averaged over each edge's carriers at 300 K", "program": "The DFT code and BoltzTraP2 26.3.1", "known_error": "We have no test on bands as narrow as its holes', whose masses depend strongly on the functional, and whose real carriers often hop as small polarons, while in our tests the electrons' masses of 12 semiconductors were 8% off HSE06's."}, "notes": ["A carrier's mass is the harmonic mean over directions.", "The distance to the next band is the least at one k-point, among the states within 0.1 eV of the edge.", "Coordinates of k are in the reciprocal axes of the conventional cell.", "The remaining notes are on the crystal's structure and ground state.", "The gap in r²SCAN is typically 20 to 30% too narrow, by our tests."], "caution": "The crystal's structure or ground state is in some doubt; see the notes after the results.", "structure": {"cell": {"a": 5.505, "b": 11.863, "c": 4.84}, "sites": [["Sb", "4c", 0.25, 0, 0.2117], ["Sb", "4d", 0.6162, 0.25, 0.25], ["O", "8e", 0.0803, 0.0952, 0.9197], ["O", "8e", 0.139, 0.6906, 0.0029]], "relaxed_in": "r²SCAN", "starting_structure": "a calculated one from the Materials Project"}, "values": {"electron_mass_mₑ": 0.81, "electron_masses_by_direction_mₑ": {"along a": 0.43, "along c": 1.0, "along b": 2.4}, "electron_density_of_states_mass_mₑ": 1.4, "effective_density_of_conduction_states_at_300_K_per_cm3": 4e+19, "conduction_bottom_at": "near k = (0, 0.33, 0)", "distance_to_the_next_conduction_band_eV": 0.0, "hole_mass_mₑ": 3.8, "hole_masses_by_direction_mₑ": {"along a": 1.7, "along c": 6.2, "along b": 33}, "hole_density_of_states_mass_mₑ": 6.1, "effective_density_of_valence_states_at_300_K_per_cm3": 3.8e+20, "valence_top_at": "near k = (0, 0.33, 0)", "distance_to_the_next_valence_band_eV": 0.0}, "ground_state": {"method": "r²SCAN", "program": "dft", "energy_above_hull_meV_per_atom": 5, "magnetic_order": "none"}, "notes_on_the_results": {"notes": ["Two bands meet at the valence top.", "The remaining notes are on the crystal's structure and ground state.", "The crystal lies 5 meV per atom above another structure of this formula, a measured one (COD 9005378) in space group C2/c."]}, "run_times": {"this_property": ["r²SCAN single point with band energies, 6 runs (24 atoms, 32 k-points): from 10 s (bands at 40 k-points) to 64 s (bands at 320 k-points) on 16 vCPUs (AMD EPYC), summing to 2.6 min.", "r²SCAN single point with band energies (24 atoms, 32 k-points, bands at 2 k-points): 15 s on 4 vCPUs (AMD EPYC).", "BoltzTraP2, band interpolation and Boltzmann transport (24 atoms, 6 bands, 375 irreducible k-points): 16 s on 4 vCPUs (AMD EPYC).", "Together these used 44 vCPU-minutes."]}}